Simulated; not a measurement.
{"formula": "LaRuGe3", "space_group": "I4mm", "property": "relaxed structure and formation energy", "method": {"name": "r²SCAN", "program": "dft", "known_error": "On alloys and other crystals with few anions or none in our tests, it missed measured formation enthalpies by 0.05 eV per atom and volumes by 1.5% on average."}, "notes": ["A learned potential took the relaxation's first steps, and DFT finished it. No distortion of lower symmetry was looked for, except any that an order of spins or orbitals brings, so the crystal may be unstable against one.", "The hull is built from a list of measured and predicted phases of these elements, in the same method. Most of those were relaxed by a learned potential and then loosely by DFT, which in a few left the potential's cell as it was.", "In our tests the cohesive energies of 22 transition metals missed by 0.4 eV per atom on average, and a compound carries its elements' errors in proportion.", "The states at the Fermi level are averaged over about 0.1 eV.", "A label such as Ge1 counts that element's sites, in the structure's order.", "The formation energy is relative to double hcp La, hcp Ru and diamond Ge."], "values": {"formation_energy_eV_per_atom": -0.658, "energy_above_hull_meV_per_atom": 0, "cohesive_energy_eV_per_atom": 5.03, "band_gap_eV": 0.0, "states_at_fermi_level_per_eV_per_atom": 0.39, "unenhanced_sommerfeld_coefficient_mJ_per_K2_per_mol_of_atoms": 0.91, "density_g_per_cm3": 7.63, "volume_Å3_per_atom": 19.94, "magnetic_order": "none", "dimensions_of_bonding": 3, "is_polar": true, "nearest_neighbours_Å": {"Ru–Ge": 2.37, "La–Ge": 3.22}, "neighbours": {"La": "12 Ge (4 at 3.22, 4 at 3.29 and 4 at 3.45 Å) and 5 Ru (1 at 3.45 and 4 at 3.53 Å)", "Ru": "5 Ge (1 at 2.37 and 4 at 2.44 Å) and 5 La (1 at 3.45 and 4 at 3.53 Å)", "Ge1": "1 Ru at 2.37 Å, 4 Ge at 2.78 Å and 4 La at 3.22 Å", "Ge2": "2 Ru at 2.44 Å (131° apart), 2 Ge at 2.78 Å and 4 La (2 at 3.29 and 2 at 3.45 Å) [4 more Ge at 3.13 Å]"}, "lowest_mixture_of_other_formulas": [{"formula": "La6Ge11", "space_group": "P2_1/c", "share_of_atoms": 0.447, "formation_energy_eV_per_atom": -0.808, "structure_is_from": "the Materials Project"}, {"formula": "Ru2Ge3", "space_group": "Pbcn", "share_of_atoms": 0.342, "formation_energy_eV_per_atom": -0.326, "structure_is_from": "the Materials Project"}, {"formula": "La2Ru3Ge5", "space_group": "Ibam", "share_of_atoms": 0.21, "formation_energy_eV_per_atom": -0.684, "structure_is_from": "the Materials Project"}], "energy_above_that_mixture_meV_per_atom": -41}, "structure": {"cell": {"a": 4.431, "c": 10.153}, "sites": [["La", "2a", 0, 0, 0], ["Ru", "2a", 0, 0, 0.3395], ["Ge", "2a", 0, 0, 0.5731], ["Ge", "4b", 0, 0.5, 0.2393]], "relaxed_in": "r²SCAN", "before_relaxation": {"source": "a calculated one from the Materials Project", "space_group": "I4mm", "cell": {"a": 4.437, "c": 10.14}, "sites": [["La", "2a", 0, 0, 0], ["Ru", "2a", 0, 0, 0.3393], ["Ge", "2a", 0, 0, 0.5734], ["Ge", "4b", 0, 0.5, 0.2392]]}}, "notes_on_the_results": {"notes": ["Learned potentials relaxed some other structures of this formula and put them higher, and DFT didn't calculate them, so one may still be lower. The nearest is in space group Pm-3n, and is estimated to lie about 45 meV per atom higher.", "The relaxed crystal is itself among the listed phases, one from the Materials Project, and the Materials Project or the COD lists a sample in its space group.", "No lower state came from starting with parallel or opposed spins."]}, "run_times": {"relaxation_and_ground_state": ["r²SCAN single point, 11 runs: from 3 s (5 atoms, 400 k-points, light settings) to 61 s (10 atoms, 216 k-points, spin-polarised, light settings) on 4 vCPUs (AMD EPYC), summing to 2.6 min.", "r²SCAN single point (10 atoms, 256 k-points, spin-polarised, light settings): 37 s on 16 vCPUs (AMD EPYC).", "r²SCAN relaxation (5 atoms, 400 k-points, 5 steps): 19 s on 4 vCPUs (AMD EPYC).", "r²SCAN single point with band energies (5 atoms, 512 k-points, bands at 199 k-points): 31 s on 4 vCPUs (Intel Xeon).", "Together these used 24 vCPU-minutes."]}}